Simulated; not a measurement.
{"property": "formation energy and charge levels of a defect in a 2D semiconductor or insulator", "host": "monolayer GeSe (puckered)", "formula": "GeSe", "defect": "an adatom of Na", "symbol": "Na_ad", "series": ["Adatoms on monolayer GeSe, with what is put in changing", "Monolayers with Na as an adatom, with the host changing"], "method": "Plane-wave PAW DFT in our DFT code, on a free-standing monolayer that repeats only in its plane, with no symmetry and no vibrations. r²SCAN+rVV10 made 90 rough relaxations in a cell of 48 sites at one k-point, from different sites, remade bonds, random moves and net spins, and from the lowest neutral shapes among 120 relaxations in a learned potential. The search had no starts from the learned potential PET-MAD. In 3,051 other cases its starts gave a neutral form over 0.1 eV (4% of a typical gap) below the other first starts' in 1.0%, and such a form of another defect in 2.4%. That test covered only neutral states. r²SCAN+rVV10 relaxed the lowest few at each charge in the main cell of 100 sites at Γ, and HSE06, which has no dispersion here, relaxed the lowest few of those, and each charge's shape at the next. r²SCAN+rVV10 also tried HSE06's lowest. rev-vdW-DF2 relaxed only r²SCAN+rVV10's lowest, or failing that HSE06's. Each of these three functionals has its own lattice, which is held. Forces were brought under 0.025 eV/Å. The charges from −2 to +2 were tried. The screened hybrid is a single point on HSE06's structure. It is r²SCAN with a share of exact exchange that follows the sheet's calculated screening, from 8% at short range to 100% at long range. Spin–orbit coupling is only in the values that name it, which are single points with any moment along the normal. Each listed charge's lowest state in the main cell was tested by our DFT code's search for lower electronic states. A charged cell is corrected to a lone defect by our own form of the dielectric-slab correction (after Komsa and others, Phys. Rev. X 4, 031044), with r²SCAN+rVV10's static polarisabilities and the far atoms' potentials.", "lab_check_and_known_error": "This kind missed its lab check for levels, sites and ionisation energies, and passed it for the type of doping. The levels were measured by tunnelling in Mo and W dichalcogenides on substrates, while these sheets are free, and are themselves uncertain by 0.1 to 0.35 eV. With spin–orbit shifts added, HSE06's one-electron levels missed 21 measured depths by 0.30 eV on average (14% of the gap, against a mark of 10%), mostly by being shallower, and ordered 87% of clearly different pairs rightly. Its charge transition levels missed 12 by 0.29 eV (15%), the screened hybrid's by 0.27 (14%), and both ordered only 55% rightly. HSE06 had the measured type of doping in 24 of 26 cases, and the site, shape or spin in 10 of 14, some of them measured on thicker crystals, and two hosts' ionisation energies missed by 3% on average. Before doubtful measurements were set aside those were 25 of 29, 10 of 15 and, for three hosts, 6%. No formation energy was checked against a measurement. In r²SCAN+rVV10, and mostly in Mo and W dichalcogenides, a cell about twice as large moved formation energies and levels by 0.02 eV on average (under 1% of the mean energy or gap), though a shallow carrier's can move by 0.2. In that functional VASP repeated 49 formation energies to 0.02 eV on average (0.7% of their mean size), and 99 levels to under 0.01 eV (0.3% of the gap). In 59 cases from across this kind, a search with three times the starts found an HSE06 state that was over 0.1 eV lower (4% of a typical gap) at 10 of 195 charges, by up to 0.85 eV, though at none in a Mo or W dichalcogenide.", "definitions": "A defect counts as named while its guests stay near their sites and no other atom leaves its own by most of a bond. Other defects of the same atoms, such as swaps, weren't searched in full. Charge transition levels are thermodynamic, between the lowest shapes and spins found at each charge, and include the weakly screened energy of charging a sheet in vacuum. Of the band gaps, only the screened hybrid's and G₀W₀'s have that energy too, so a level just beyond another method's edge (a negative depth) can be inside a free sheet's gap. The screened hybrid's depths can be a few tenths of an eV too large, as its gap is mostly wider than G₀W₀'s and lacks spin–orbit coupling. A substrate or a dielectric would narrow the gap, and make donors and acceptors shallower. A carrier spreads over the cell if its mean weight on the outer half of the atoms is over 60% of that on all. A charge that is only such a carrier isn't counted, and a method that doesn't hold a charge has no value for its levels. A defect that is positive at mid-gap acts as a donor, and one that is negative as an acceptor, while a neutral one may still be a deep trap. There two charges are given where a level lies within 0.1 eV, and a neutral defect's spread carrier counts as given up. The screening length is 2π times the in-plane polarisability. One-electron levels are Kohn–Sham eigenvalues above that method's valence band, aligned by the far atoms with no charge correction. They're among the ten bands on either side of the last filled one, less those that spread over the cell. Without spin or spin–orbit coupling each holds two electrons. HSE06's solid reservoirs have r²SCAN+rVV10's cells, which are scaled to its own minimum unless they hold layers, chains or molecules. In a limit that is rich in one of the host's elements, the monolayer sets the other's, and no further compound is considered. A method in which the monolayer is unstable against its elements has no such limits. Heights count from the bent sheet, and nearest atoms are in Å from the defect's middle, with z along the normal. Moments are Hirshfeld's. A small v is a vacancy.", "notes": ["Na_ad(0) is counted, in r²SCAN+rVV10 and the runs that start from it, with another shape. There: One Na lies 1.99 Å beyond the sheet's outer plane of atoms, in a hollow, with 2 Se at 2.96 Å and 2 Ge at 2.96 and 3.30 Å.", "At the charge +2, r²SCAN+rVV10 didn't hold a further hole at the defect.", "At the charge -2, r²SCAN+rVV10 didn't hold a further electron at the defect."], "host_values": {"lattice_constants_Å": {"HSE06": [3.798, 4.605], "r²SCAN+rVV10": [3.765, 4.633], "rev-vdW-DF2": [3.96, 4.285]}, "bonds_in_HSE06_Å": {"Ge–Se": [2.52, 2.57]}, "band_gap_eV": {"HSE06": 1.91, "screened hybrid": 2.65, "r²SCAN+rVV10": 1.61, "rev-vdW-DF2": 1.19, "r²SCAN+rVV10 with spin–orbit coupling": 1.57, "G₀W₀ from r²SCAN, on HSE06's structure": 2.65}, "valence_band_from_the_vacuum_eV": {"HSE06": -5.12, "screened hybrid": -5.51, "r²SCAN+rVV10": -4.99, "rev-vdW-DF2": -4.71, "r²SCAN+rVV10 with spin–orbit coupling": -4.97}, "static_screening_length_in_r²SCAN+rVV10_Å": 46.0, "carriers_trapped_by_the_perfect_sheet": {"about": "In the same cells and methods, the sheet with no defect was searched for a pair of holes or of electrons that traps itself, from joined atoms and broken bonds, and in HSE06 for a single carrier, from a few distortions. A positive depth means that they are lower trapped than in the band, and a negative one that the state is metastable. No barrier to trapping was calculated, and none of this was checked against a measurement.", "states": [{"carriers": "an electron", "structure_in_HSE06": "No bond is made or broken. The largest moment is 0.23 μB, on Ge.", "transition": "(0/-1)", "below_the_conduction_band_eV": {"HSE06": -0.34, "screened hybrid": 0.04}}, {"carriers": "two electrons", "structure_in_HSE06": "Of the host's atoms, these have drawn together: Ge–Ge from 3.94 to 2.61 Å, Ge–Se from 3.45 to 2.61 Å and Ge–Se from 3.45 to 2.74 Å. Of the host's atoms, these have drawn apart: Ge–Se from 2.57 to 3.12 Å, Ge–Se from 2.57 to 3.16 Å and Ge–Se from 2.57 to 3.47 Å. The sheet bends by 0.3 Å across the cell.", "transition": "(0/-2)", "below_the_conduction_band_eV": {"HSE06": -0.17, "screened hybrid": 0.22, "r²SCAN+rVV10": -0.33}}]}, "formation_energy_eV_per_formula_unit": {"HSE06": -0.36, "r²SCAN+rVV10": -0.17, "rev-vdW-DF2": -0.29}}, "formation_energy_when_neutral_eV": {"caution": "Some of these results are doubtful; see the notes after them.", "from bcc Na": {"HSE06": 0.25, "r²SCAN+rVV10": 0.03, "rev-vdW-DF2": 0.09}, "notes_on_the_results": {"caution": ["At the charge 0, r²SCAN+rVV10 has another shape or spin than HSE06, and rev-vdW-DF2 starts from that."]}}, "energy_released_as_the_free_neutral_atom_joins_the_sheet_eV": {"HSE06": 0.8, "r²SCAN+rVV10": 1.1, "rev-vdW-DF2": 0.93}, "charge_with_the_Fermi_level_at_mid_gap": {"HSE06": "+1", "screened hybrid": "+1", "r²SCAN+rVV10": "+1", "rev-vdW-DF2": "+1"}, "charges_stable_within_the_gap": {"HSE06": [1, -1], "screened hybrid": [1, -1]}, "charge_transition_levels": [{"transition": "(+1/0)", "from_the_vacuum_eV": {"HSE06": -3.67, "screened hybrid": -3.74, "r²SCAN+rVV10": -3.82, "rev-vdW-DF2": -3.98, "r²SCAN+rVV10 with spin–orbit coupling": -3.82}, "above_the_valence_band_eV": {"HSE06": 1.45, "screened hybrid": 1.77, "r²SCAN+rVV10": 1.17, "rev-vdW-DF2": 0.73, "r²SCAN+rVV10 with spin–orbit coupling": 1.15}, "below_the_conduction_band_eV": {"HSE06": 0.46, "screened hybrid": 0.88, "r²SCAN+rVV10": 0.44, "rev-vdW-DF2": 0.45, "r²SCAN+rVV10 with spin–orbit coupling": 0.42}, "notes_on_the_results": {"caution": ["At the charge 0, r²SCAN+rVV10 has another shape or spin than HSE06, and rev-vdW-DF2 starts from that. In HSE06 the charge 0 is never the lowest (negative U)."]}}, {"transition": "(0/-1)", "from_the_vacuum_eV": {"HSE06": -3.88, "screened hybrid": -3.87, "r²SCAN+rVV10": -3.77, "rev-vdW-DF2": -3.62, "r²SCAN+rVV10 with spin–orbit coupling": -3.76}, "above_the_valence_band_eV": {"HSE06": 1.24, "screened hybrid": 1.65, "r²SCAN+rVV10": 1.22, "rev-vdW-DF2": 1.09, "r²SCAN+rVV10 with spin–orbit coupling": 1.2}, "below_the_conduction_band_eV": {"HSE06": 0.67, "screened hybrid": 1.01, "r²SCAN+rVV10": 0.39, "rev-vdW-DF2": 0.1, "r²SCAN+rVV10 with spin–orbit coupling": 0.36}, "notes_on_the_results": {"caution": ["At the charge 0, r²SCAN+rVV10 has another shape or spin than HSE06, and rev-vdW-DF2 starts from that. In HSE06 the charge 0 is never the lowest (negative U)."]}}, {"transition": "(+1/-1)", "from_the_vacuum_eV": {"HSE06": -3.77, "screened hybrid": -3.8, "r²SCAN+rVV10": -3.79, "rev-vdW-DF2": -3.8, "r²SCAN+rVV10 with spin–orbit coupling": -3.79}, "above_the_valence_band_eV": {"HSE06": 1.34, "screened hybrid": 1.71, "r²SCAN+rVV10": 1.19, "rev-vdW-DF2": 0.91, "r²SCAN+rVV10 with spin–orbit coupling": 1.17}, "below_the_conduction_band_eV": {"HSE06": 0.56, "screened hybrid": 0.94, "r²SCAN+rVV10": 0.41, "rev-vdW-DF2": 0.28, "r²SCAN+rVV10 with spin–orbit coupling": 0.39}}], "agreement_of_the_methods": "HSE06, r²SCAN+rVV10 and rev-vdW-DF2 agree on the sign of the formation energy from the elements, and span 0.22 eV, or 88% of the largest. HSE06, screened hybrid, r²SCAN+rVV10 and rev-vdW-DF2 agree on its charge at mid-gap. From the vacuum, the 4 functionals' (+1/0) levels span 0.31 eV, or 16% of HSE06's gap. From the vacuum, the 4 functionals' (0/-1) levels span 0.26 eV, or 14% of HSE06's gap. From the vacuum, the 4 functionals' (+1/-1) levels span 0.03 eV, or 2% of HSE06's gap.", "states": [{"charge": 1, "method": "HSE06", "net_spin_μB": 0, "structure": "One Na lies 1.89 Å beyond the sheet's outer plane of atoms, in a hollow, with 2 Se at 2.93 Å and 1 Ge at 2.94 Å.", "Bader_charges_e": ["Na +0.88"], "one_electron_levels_in_the_gap_eV": {"HSE06": [], "r²SCAN+rVV10 with spin–orbit coupling": ["1.56 (×2): empty"]}, "charge_correction_eV": 0.72, "nearest_atoms": ["Na 0.00 0.00 3.25", "Se 1.89 1.04 1.27", "Se -1.89 1.03 1.27", "Ge 0.00 -2.23 1.33", "Ge 0.00 2.83 1.24"], "next_states_found": [{"higher_by_eV": {"HSE06": 0.08}, "net_spin_μB": 0, "structure": "One Na lies 1.99 Å beyond the sheet's outer plane of atoms, with 1 Se at 2.83 Å and 2 Ge at 3.06 Å."}]}, {"charge": 0, "method": "HSE06", "net_spin_μB": 1, "structure": "One Na lies 1.57 Å beyond the sheet's outer plane of atoms, in a hollow, with 2 Ge at 2.93 and 2.95 Å and 2 Se at 2.93 and 3.06 Å. Of the host's atoms, these have drawn apart: Ge–Se from 2.57 to 3.60 Å. The sheet bends by 0.3 Å across the cell.", "largest_moments_μB": ["Ge 0.38", "Ge 0.13", "Se 0.08", "Se 0.06"], "Bader_charges_e": ["Na +0.85"], "one_electron_levels_in_the_gap_eV": {"HSE06": ["0.56: up, filled, 61% on Ge, 34% on Se, 5% on Na", "1.47: down, empty, 63% on Ge, 31% on Se, 6% on Na"], "r²SCAN+rVV10 with spin–orbit coupling": ["1.34: filled"]}, "nearest_atoms": ["Na 0.00 0.00 3.10", "Se -0.23 2.40 1.44", "Ge -2.27 -0.95 1.50", "Ge 2.52 -0.45 1.64", "Se -0.38 -2.58 1.50"], "next_states_found": [{"higher_by_eV": {"HSE06": 0.02}, "net_spin_μB": 1, "structure": "One Na lies 2.15 Å beyond the sheet's outer plane of atoms, with 1 Se at 2.88 Å and 2 Ge at 3.13 Å."}, {"higher_by_eV": {"HSE06": 0.03}, "net_spin_μB": 1, "structure": "One Na lies 2.07 Å beyond the sheet's outer plane of atoms, in a hollow, with 2 Ge at 2.99 and 3.35 Å and 2 Se at 3.01 Å."}]}, {"charge": -1, "method": "HSE06", "net_spin_μB": 0, "structure": "One Ge lies 0.27 Å outwards and 1.04 Å sideways from a site of Ge, with 1 Ge at 2.51 Å, 2 Se at 2.53 and 2.59 Å and 1 Na at 2.84 Å. From it, that site's other neighbours are 1 Se at 3.87 Å. One Na lies 1.39 Å beyond the sheet's outer plane of atoms, in a hollow, with 2 Ge at 2.84 and 2.93 Å and 2 Se at 2.94 and 3.02 Å. Of the host's atoms, these have drawn apart: Ge–Se from 2.57 to 3.27 Å. The sheet bends by 0.5 Å across the cell.", "Bader_charges_e": ["Ge +0.15", "Na +0.83"], "one_electron_levels_in_the_gap_eV": {"HSE06": ["0.47: filled, 64% on Ge, 30% on Se, 5% on Na"], "r²SCAN+rVV10 with spin–orbit coupling": ["0.54 (×2): filled"]}, "charge_correction_eV": 0.47, "nearest_atoms": ["Ge 1.30 -0.16 1.95", "Na -1.30 0.16 3.05", "Se 0.46 0.21 -0.41", "Ge 3.80 -0.38 1.78", "Se 2.28 -2.53 1.65", "Se -1.81 -2.44 1.59", "Ge -3.67 -0.80 1.62", "Se -1.61 2.69 1.57", "Se 2.22 2.81 1.37", "Ge -1.52 1.79 -0.78", "Ge 2.21 -2.70 -0.83", "Ge -1.63 -2.69 -0.86", "Ge 2.20 1.95 -1.03", "Se 4.01 0.21 -0.67"], "next_states_found": [{"higher_by_eV": {"HSE06": 0.89}, "net_spin_μB": 0, "structure": "One Na lies 2.24 Å beyond the sheet's outer plane of atoms, with 1 Se at 2.92 Å and 2 Ge at 3.15 Å."}]}], "lowest_neutral_shapes_of_the_search": [{"method": "r²SCAN+rVV10, roughly, in the small cell", "above_the_lowest_eV": 0.0, "net_spin_μB": 1, "structure": "One Na lies 2.02 Å beyond the sheet's outer plane of atoms, in a hollow, with 2 Se at 2.96 Å and 2 Ge at 2.97 and 3.27 Å."}, {"method": "r²SCAN+rVV10, roughly, in the small cell", "above_the_lowest_eV": 0.03, "net_spin_μB": 1, "structure": "One Na lies 2.14 Å beyond the sheet's outer plane of atoms, with 1 Se at 2.87 Å and 2 Ge at 3.08 Å."}, {"method": "r²SCAN+rVV10, roughly, in the small cell", "above_the_lowest_eV": 0.1, "net_spin_μB": 1, "structure": "One Na lies 1.62 Å beyond the sheet's outer plane of atoms, in a hollow, with 2 Se at 2.91 and 3.06 Å and 2 Ge at 2.92 Å. Of the host's atoms, these have drawn apart: Ge–Se from 2.56 to 3.42 Å."}, {"method": "r²SCAN+rVV10, roughly, in the small cell", "above_the_lowest_eV": 0.14, "net_spin_μB": 1, "structure": "One Na lies 1.79 Å beyond the sheet's outer plane of atoms, with 2 Se at 2.76 and 2.86 Å and 2 Ge at 2.99 and 3.25 Å. Of the host's atoms, these have drawn apart: Ge–Se from 2.56 to 3.37 Å."}], "run_times": ["r²SCAN+rVV10 single point in our DFT code (48 atoms): 20 s on 4 vCPUs (AMD EPYC).", "r²SCAN+rVV10 rough relaxations of the search, up to eight in turn, in our DFT code, 17 runs (49 atoms): 101 to 9,875 s each on 4 vCPUs (AMD EPYC 9755).", "relaxations with a learned potential, and not DFT (49 atoms): 7 s on one shared H100.", "r²SCAN+rVV10 single point in our DFT code, 5 runs (100 to 101 atoms): 39 to 260 s each on 16 vCPUs (AMD EPYC, AMD EPYC 9755).", "r²SCAN+rVV10 relaxation in our DFT code, 10 runs (101 atoms): 189 to 639 s each on 16 vCPUs (AMD EPYC 9755, Intel Xeon 6975P-C).", "HSE06 single point in our DFT code (100 atoms): 10 s on one H200.", "HSE06 relaxation in our DFT code, 9 runs (101 atoms): 12 to 23 s each on one H100.", "HSE06 search for a lower electronic state in our DFT code, 5 runs (101 atoms): 33 to 48 s each on one H100.", "r²SCAN+rVV10 search for a lower electronic state in our DFT code, 5 runs (101 atoms): 314 to 434 s each on 16 vCPUs (AMD EPYC 9755).", "screened hybrid single point in our DFT code (100 atoms): 30 s on one H200.", "screened hybrid single point with a search for a lower electronic state in our DFT code, 3 runs (101 atoms): 43 to 99 s each on one H100.", "rev-vdW-DF2 single point in our DFT code (100 atoms): 35 s on 16 vCPUs (AMD EPYC).", "rev-vdW-DF2 relaxation with a search for a lower electronic state in our DFT code, 3 runs (101 atoms): 134 to 377 s each on 16 vCPUs (AMD EPYC 9755).", "r²SCAN+rVV10 spin–orbit single point in our DFT code (100 atoms): 13 s on one H200.", "r²SCAN+rVV10 spin–orbit single point with a search for a lower electronic state in our DFT code, 3 runs (101 atoms): 13 to 40 s each on one H100."]}